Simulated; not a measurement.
{"film": "densified amorphous SiO₂", "guest": "Zn", "method": "Plane-wave PAW DFT in our DFT code, at Γ, in fixed periodic cells with one added atom of the guest. Many starts were proposed by a learned potential, and r²SCAN found every structure here, with a cutoff of 330 eV, coarse grids and a held total spin. Energies are single points at those structures, with a free spin and the program's search for lower electronic states, in r²SCAN, r²SCAN+rVV10 and PBEsol at 570 eV, and in HSE06 and DD-PBE0 at 510 eV. (The cutoffs are smooth, and the program's warnings quote their upper ends, 10% higher.) Another method may prefer another site, spin or path than r²SCAN's. DD-PBE0 is PBE0 with 1/ε∞ of exact exchange, here 0.43. A full shell with a wide gap was tested for a magnetic state only in r²SCAN. There is no spin–orbit coupling, and no thermal or zero-point term. A cell's highest filled and lowest empty Kohn–Sham levels are given where they lie at the guest, shifted for its images, which can put them outside the gap.", "cells": "The film is modelled by 5 periodic cells, with no surface, which were chosen from 12 for a low energy and a wide gap. Each was built from chosen groups, with no dangling bond, by Wooten, Winer and Weaire's bond switching on our own rough springs, at a chosen 2.7 g/cm³, so its chemistry is assumed, and a deposited film has more defects. The learned potential PET-MAD-S 1.6 then relaxed each, with or without a brief anneal, and kept whichever of 40 or more local disturbances lowered it, and r²SCAN+rVV10 relaxed it to zero stress. This record uses 2 of them.", "check_against_measurements": "We found no measured energy of solution or charge level to check these against. Ten ions' bonds in silica, two silicate glasses and As₂Se₃ were a mean of 3.7% from those in X-ray absorption, and mostly too long, which missed our mark of 3%. The measured ions have compensating charges nearby, which these lack, and six are in a glass of another composition.", "known_errors": "Cells scatter by a median 0.14 eV, and in 10 trials another seed's first search moved the stablest energy by a mean of 0.15 eV (each about 6% of a typical one), and at worst by 0.65 eV. In cells four times as large, 9 energies at charge +1 moved by a mean of 0.02 eV (about 1%), 16 at +2 by 0.10 eV (2%), and 10 at higher charges by 0.25 eV (5%), and at worst by 0.53 eV. About a tenth of charged sites have a potential that is centred away from the guest, and can be further off. VASP's r²SCAN, at the same structures, differed from 21 energies of solution by a mean of 0.04 eV (1.5%). A search twice as hard found a site over 0.1 eV lower for 16 of 81 charges, and ended that much higher for 3. Real films have rarer and deeper sites, and other defects, than a few small cells do, and their density may differ.", "film_alone": {"atoms_in_a_cell": {"Si": 40, "O": 80}, "density_g_per_cm3": 2.57, "r²SCAN_permittivity_at_Γ_as_a_median_of_three_cells": {"static": 4.32, "optical": 2.33}, "gap_at_Γ_eV": {"r²SCAN": 6.37, "r²SCAN+rVV10": 6.26, "PBEsol": 5.62, "HSE06": 7.54, "DD-PBE0": 10.23}}, "definitions": "An energy of solution is that of moving one atom from its own crystal (hcp Zn, relaxed in each semilocal method on a dense mesh), or from the vacuum, to the lowest site found in a cell. Any electrons go to or from the middle of that method's gap. A real contact sets another Fermi level, and each eV higher adds the charge × 1 eV, so a negative energy needn't mean that the metal dissolves. A charge is the whole cell's, and needn't be the guest's oxidation state. Its images are corrected by Kumagai and Oba's scheme. Charges from 0 to +2 were tried. A learned potential relaxed over 100 starts in a cell, in its voids and its bonds, and at each charge r²SCAN relaxed the lowest few and some others. The guest replaces no atom, so a slow reaction with the film could end lower. A charge has values only if r²SCAN leaves no loose electron, hole or spin in the film in at least half of the cells, though the film's own bonds may take up or give a pair of electrons. A level under 0 or over the gap lies in a band. Two of the film's atoms count as bonded up to 0.33 Å over their covalent radii's sum, unless both are Si, Ge, B or P and they share two or more N, O or C neighbours. A bond is listed as broken or made only if their distance also changes by over 0.5 Å, and a metal's contacts with metals, Si or Ge aren't listed.", "stablest_charge_at_mid-gap": {"r²SCAN": "0", "r²SCAN+rVV10": "0", "PBEsol": "0", "HSE06": "0", "DD-PBE0": "+2"}, "its_mean_energy_of_solution_eV": {"from_its_crystal": {"r²SCAN": 1.55, "r²SCAN+rVV10": 1.47, "PBEsol": 1.66}, "from_the_free_atom": {"r²SCAN": 0.07, "r²SCAN+rVV10": -0.22, "PBEsol": 0.08, "HSE06": 0.42, "DD-PBE0": -0.05}}, "mean_charge_levels_over_the_valence_edge_eV": {"r²SCAN": {"+2/0": 2.73}, "r²SCAN+rVV10": {"+2/0": 2.73}, "PBEsol": {"+2/0": 2.41}, "HSE06": {"+2/0": 3.6}, "DD-PBE0": {"+2/0": 5.3}}, "methods_agree_on": {"the_stablest_charge": false, "the_sign_from_its_crystal": true, "the_sign_from_the_free_atom": false}, "by_charge": {"0": {"mean_from_its_crystal_eV": {"r²SCAN": 1.55, "r²SCAN+rVV10": 1.47, "PBEsol": 1.66}, "mean_from_the_free_atom_eV": {"r²SCAN": 0.07, "r²SCAN+rVV10": -0.22, "PBEsol": 0.08, "HSE06": 0.42, "DD-PBE0": 0.32}, "r²SCAN_lowest_sites": {"cell 1": {"from_its_crystal_eV": 1.61, "film's_bonds_changed": {"broken": {"Si–O": 1}}, "neighbours_Å": "O 1.86, O 2.20, Si 2.31", "guest's_Bader_charge_e": 0.82, "cell's_moment_μB": 0, "highest_filled_level": {"over_the_film's_valence_edge_eV": 1.58, "share_on_the_guest": 0.28}, "atoms_within_3.6_Å_of_the_guest_xyz": "O -0.50 0.63 -1.68; O -2.00 0.67 0.63; Si 2.08 -0.84 0.56; O 1.02 2.04 1.11; Si 0.68 0.27 -2.68; O 1.19 -1.29 -2.49; O -1.25 -0.39 2.78; O 2.64 0.10 1.83; O -1.02 3.05 -0.14; Si -2.59 -0.14 1.95; Si -2.36 2.23 0.16; O 2.12 -2.40 0.95; Si 0.51 3.34 0.26; O 1.93 1.29 -2.52; O 3.33 -0.64 -0.52; O -1.28 -3.18 0.64; Si 2.35 1.67 2.00"}, "cell 2": {"from_its_crystal_eV": 1.49, "film's_bonds_changed": "none", "neighbours_Å": "none (the nearest is O at 3.08)", "guest's_Bader_charge_e": 0.12, "cell's_moment_μB": 0, "highest_filled_level": {"over_the_film's_valence_edge_eV": 2.74, "share_on_the_guest": 0.76}, "atoms_within_3.6_Å_of_the_guest_xyz": "O -0.15 -2.72 -1.42; O -1.45 2.23 1.70; O 0.55 3.14 0.12; O 0.48 -0.80 3.06; O -3.27 -0.29 -0.01; O 2.57 0.66 2.02; O -0.40 -0.72 -3.30; O 2.53 -0.57 -2.40; O -1.14 1.77 -2.91"}}}, "+1": {"mean_from_its_crystal_eV": {"r²SCAN": 2.15, "r²SCAN+rVV10": 2.01, "PBEsol": 2.29}, "mean_from_the_free_atom_eV": {"r²SCAN": 0.67, "r²SCAN+rVV10": 0.33, "PBEsol": 0.71, "HSE06": 0.75, "DD-PBE0": 0.35}, "r²SCAN_lowest_sites": {"cell 1": {"from_its_crystal_eV": 2.18, "charge_correction_in_that_eV": 0.39, "film's_bonds_changed": "none", "neighbours_Å": "O 2.15, O 2.25", "guest's_Bader_charge_e": 0.83, "cell's_moment_μB": 1.0, "guest's_Hirshfeld_moment_μB": 0.65, "highest_filled_level": {"over_the_film's_valence_edge_eV": 1.64, "share_on_the_guest": 0.63}, "lowest_empty_level": {"over_the_film's_valence_edge_eV": 3.16, "share_on_the_guest": 0.61}, "atoms_within_3.6_Å_of_the_guest_xyz": "O 0.67 -1.42 1.46; O -2.21 -0.36 0.24; O 2.15 -1.31 -0.57; Si 1.93 -2.26 0.73; O -1.84 1.53 1.93; O 1.76 1.60 -1.99; O -1.71 -1.60 -2.08; O 1.46 2.77 0.29; Si -2.86 -0.93 -1.18; Si -0.17 -1.65 2.88; Si -3.03 0.68 1.27; Si 2.58 2.35 -0.79"}, "cell 2": {"from_its_crystal_eV": 2.12, "charge_correction_in_that_eV": 0.37, "film's_bonds_changed": "none", "neighbours_Å": "O 2.13, O 2.25, O 2.40", "guest's_Bader_charge_e": 0.82, "cell's_moment_μB": 1.0, "guest's_Hirshfeld_moment_μB": 0.64, "highest_filled_level": {"over_the_film's_valence_edge_eV": 1.76, "share_on_the_guest": 0.63}, "lowest_empty_level": {"over_the_film's_valence_edge_eV": 3.32, "share_on_the_guest": 0.59}, "atoms_within_3.6_Å_of_the_guest_xyz": "O -1.61 0.72 -1.18; O 1.22 1.89 -0.12; O -1.92 0.72 1.24; O 1.95 -1.05 1.98; Si -2.85 0.98 -0.11; O -0.24 -0.23 3.09; Si 2.49 1.56 -1.19; O 3.10 0.12 -0.79; O 0.75 -3.05 0.81; Si -1.51 0.76 -2.82; Si -1.51 0.72 2.84; Si 0.92 3.23 0.85; O -1.84 -3.05 0.01; O -1.22 -0.78 -3.26"}}}, "+2": {"mean_from_its_crystal_eV": {"r²SCAN": 2.46, "r²SCAN+rVV10": 2.28, "PBEsol": 2.46}, "mean_from_the_free_atom_eV": {"r²SCAN": 0.99, "r²SCAN+rVV10": 0.6, "PBEsol": 0.88, "HSE06": 0.77, "DD-PBE0": -0.05}, "r²SCAN_lowest_sites": {"cell 1": {"from_its_crystal_eV": 2.52, "charge_correction_in_that_eV": 1.5, "film's_bonds_changed": "none", "neighbours_Å": "O 1.90, O 1.91, O 2.02, O 2.03", "guest's_Bader_charge_e": 1.41, "cell's_moment_μB": 0, "atoms_within_3.6_Å_of_the_guest_xyz": "O 1.56 -0.73 0.79; O -0.48 1.81 0.37; O -0.21 -0.11 -2.00; O -1.70 -1.07 -0.30; Si -1.33 -1.34 -1.90; O 0.94 1.28 2.39; O -0.84 -2.03 1.91; Si 1.83 -0.05 2.33; O 1.46 1.87 -1.86; Si 0.23 2.55 1.73; Si -2.18 -2.00 1.01; Si 0.63 0.99 -2.95; Si -1.57 2.71 -0.50; Si 2.43 -2.12 0.32; O 1.32 -3.15 -0.19; O -0.57 -2.74 -1.99; O -2.33 1.89 -1.67"}, "cell 2": {"from_its_crystal_eV": 2.4, "charge_correction_in_that_eV": 1.47, "film's_bonds_changed": "none", "neighbours_Å": "O 1.96, O 2.00, O 2.02, O 2.04", "guest's_Bader_charge_e": 1.42, "cell's_moment_μB": 0, "lowest_empty_level": {"over_the_film's_valence_edge_eV": 3.74, "share_on_the_guest": 0.33}, "atoms_within_3.6_Å_of_the_guest_xyz": "O 0.24 -1.40 -1.36; O 1.75 0.97 0.07; O -0.68 -0.58 1.82; O -1.44 1.34 0.55; O -2.24 -1.03 -0.87; Si -1.69 0.71 2.07; Si -1.27 -2.15 -1.51; Si 1.59 2.58 0.65; Si 1.42 -1.19 -2.56; Si 3.17 0.23 -0.52; Si -0.13 -1.86 2.72; O 2.72 -0.75 -1.72; O 0.59 2.41 -2.23; O 0.29 3.36 0.13; O 0.12 -2.99 1.61; Si -2.62 2.27 -0.20; O -1.43 1.08 -3.03; O 0.94 0.06 -3.42; O 1.43 2.37 2.22"}}}}, "doubts": ["Some of these results are doubtful; see the notes after them."], "notes_on_the_results": {"doubts": ["No lower charge than the stablest was tried."]}, "run_times": ["the guest's starting places, by geometry alone, 2 runs: 20 s each on 4 vCPUs (Intel Xeon).", "relaxations with a learned potential, and not DFT, 12 runs (121 atoms): 5 to 26 s each on one shared H100.", "relaxations at each charge, in r²SCAN at the searches' cutoff, in our DFT code, 2 runs (121 atoms): 923 to 1,347 s each on 8 vCPUs (AMD EPYC, AMD EPYC 9755).", "single points in r²SCAN, then r²SCAN+rVV10, then PBEsol, with the search for lower states, in our DFT code, 8 runs (120 to 121 atoms): 51 to 268 s each on 8 vCPUs (AMD EPYC, Intel Xeon).", "single points in HSE06, then DD-PBE0, with the search for lower states, in our DFT code, 2 runs (120 atoms): 13 to 21 s each on one H200.", "relaxations at each charge, in r²SCAN at the searches' cutoff, in our DFT code (121 atoms): 303 s on 4 vCPUs (Intel Xeon).", "single points in HSE06, then DD-PBE0, with the search for lower states, in our DFT code, 6 runs (121 atoms): 14 to 24 s each on one H100.", "relaxations of the film with the guest taken out, in r²SCAN at the searches' cutoff, in our DFT code, 2 runs (120 atoms): 266 to 308 s each on 4 vCPUs (Intel Xeon).", "the free atom in r²SCAN, in our DFT code (1 atoms): 19 s on 8 vCPUs (AMD EPYC).", "the free atom in r²SCAN+rVV10, in our DFT code (1 atoms): 18 s on 8 vCPUs (AMD EPYC).", "the free atom in PBEsol, in our DFT code (1 atoms): 8 s on 8 vCPUs (AMD EPYC).", "the free atom in HSE06, in our DFT code (1 atoms): 29 s on 8 vCPUs (AMD EPYC).", "the free atom in DD-PBE0, in our DFT code (1 atoms): 75 s on 8 vCPUs (Intel Xeon).", "the guest's own crystal, relaxed in r²SCAN, in our DFT code (2 atoms): 11 s on 8 vCPUs (AMD EPYC).", "the guest's own crystal, relaxed in r²SCAN+rVV10, in our DFT code (2 atoms): 12 s on 8 vCPUs (AMD EPYC).", "the guest's own crystal, relaxed in PBEsol, in our DFT code (2 atoms): 8 s on 8 vCPUs (AMD EPYC)."]}